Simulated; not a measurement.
{"material": "amorphous Al₅₈Sc₂₂Si₂₀ oxide", "family": "amorphous high-κ oxides", "design": {"base": "Al", "second": "Si", "second_percent": 20, "third": "Sc", "third_percent": 22, "fourth": null, "fourth_percent": 0, "nitrogen": 0}, "nominal_atomic_percent": {"Al": 22.31, "O": 61.54, "Sc": 8.46, "Si": 7.69}, "method": "One cell of this glass, which learned potentials quenched from the melt and DFT then relaxed. One cell's values scatter about the glass's. Springs kept the hot anions from pairing. So fast a quench leaves more disorder than a real glass has, and the composition may really crystallise or unmix. VASP then calculated the cells in r²SCAN+rVV10 at one k-point, without spin. A learned potential proposes how the ions follow a strain or a field, and directions in which it slides are pinned. That can leave one cell's modulus a fifth too high. The moduli are Voigt's averages, an upper bound. Neighbours are counted within 1.32 times the cation's usual distance to its three nearest anions, and their means are over the cations. The mean bond length averages each kind of bond's median. The formation energy is from the elements' crystals and molecules, with no correction. The electrons' responses are plain r²SCAN's. The spectrum is of independent electrons on a finer mesh, with the empty bands raised by HSE06's shift. Tauc's line is fitted where α is 30,000 to 200,000 per cm, and no gap is given where it ends well below the cells' lowest transitions. The index is at 633 nm, from ε∞ in a finite field, with that spectrum's dispersion.", "check_against_measurements": {"summary": "Against measurements on dense films and bulk glasses of oxides and oxynitrides, this method's mean error, and its root-mean-square error in a change, were: density 1% low and 5% (45 cases); Young's modulus 18% low and 21% (29 cases); index 1% high and 3% (34 cases); dielectric constant κ 3% low and 37% (76 cases); Tauc gap 13% low and 23% (31 cases, and 1 with no value). Over amorphous materials of all sorts, they were 1% high and 2% for 50 bond lengths, and 1% high and 13% for 53 coordination numbers. No formation energy or thermal conductivity was compared.", "properties": {"density": {"bar": "met", "least_change_taken_as_resolved": "12%"}, "Young's modulus": {"bar": "missed, with an error in a change of 21% (23% among films), against a bar of 11% and 64% for predicting no change", "least_change_taken_as_resolved": "26%"}, "refractive index": {"bar": "missed, with an error in a change of 4.1% among films, against a bar of 3.5% and 19% for predicting no change", "least_change_taken_as_resolved": "7%"}, "dielectric constant κ": {"bar": "missed, with an error in a change of 37% (45% among films), against a bar of 15% and 90% for predicting no change", "least_change_taken_as_resolved": "57%"}, "Tauc gap": {"bar": "missed, with an error in a change of 23%, against a bar of 9% and 39% for predicting no change", "least_change_taken_as_resolved": "26%"}, "mean bond length": {"bar": "missed, with an error in a change of 2.7% among films, against a bar of 2% and 22% for predicting no change", "least_change_taken_as_resolved": "4%"}, "mean coordination number": {"bar": "missed, with an error in a change of 13% (15% among films), against a bar of 10% and 69% for predicting no change", "least_change_taken_as_resolved": "17%"}}}, "atoms_in_the_cell": {"Al": 22, "O": 61, "Sc": 8, "Si": 8}, "density_g_per_cm3": 3.053, "youngs_modulus_gpa": 116.325, "mean_coordination": 4.553, "mean_bond_length_angstrom": 1.847, "formation_energy_ev_per_atom": -3.27, "static_dielectric_constant": 8.525, "refractive_index": 1.71, "tauc_gap_ev": 6.179, "bulk_modulus_gpa": 92.754, "shear_modulus_gpa": 45.053, "electronic_dielectric_constant": 2.874, "hse06_gap_between_levels_at_gamma_ev": 5.589, "failures": [], "structure_from_the_learned_potential": {"cubic_cell_side_angstrom": 10.551, "positions_angstrom": {"Al": [[0.766, 1.744, 9.712], [4.424, 4.832, 4.244], [9.159, 4.896, 5.901], [9.905, 0.344, 1.649], [6.038, 0.738, 8.061], [9.583, 5.343, 8.894], [8.293, 8.972, 3.588], [8.718, 2.578, 7.872], [9.824, 3.067, 3.553], [5.125, 4.65, 9.353], [2.602, 6.43, 2.428], [8.414, 4.211, 1.15], [5.053, 7.732, 5.464], [3.587, 2.013, 8.557], [4.712, 1.001, 0.66], [8.342, 0.502, 9.366], [10.04, 7.587, 5.358], [1.951, 4.399, 8.573], [1.155, 1.937, 6.028], [2.068, 1.046, 1.911], [7.502, 1.115, 2.136], [1.081, 3.849, 1.256]], "O": [[0.71, 0.737, 0.654], [3.346, 8.009, 5.686], [5.112, 1.098, 4.563], [5.428, 7.584, 7.177], [1.767, 2.667, 2.298], [0.3, 8.192, 6.914], [0.447, 0.329, 6.288], [3.623, 3.716, 9.013], [2.592, 5.574, 7.264], [5.622, 4.299, 3.117], [5.759, 4.439, 0.384], [0.517, 3.072, 4.835], [9.004, 9.42, 5.339], [5.429, 6.182, 4.738], [6.09, 0.309, 1.42], [7.698, 5.641, 1.967], [2.681, 1.091, 5.591], [0.378, 8.788, 9.571], [4.558, 6.334, 9.443], [7.401, 0.116, 3.704], [7.505, 8.334, 2.035], [3.186, 0.227, 0.881], [2.137, 1.066, 8.885], [0.058, 5.849, 5.572], [8.72, 4.435, 10.049], [6.334, 4.801, 8.149], [1.567, 3.196, 7.222], [9.902, 9.393, 2.599], [9.969, 3.917, 1.965], [6.557, 0.088, 6.465], [5.92, 8.937, 4.572], [8.871, 1.562, 6.418], [9.332, 4.178, 7.5], [1.207, 3.369, 10.091], [7.246, 2.866, 1.714], [2.594, 7.614, 10.033], [0.727, 5.647, 9.139], [9.173, 9.847, 7.952], [8.603, 4.107, 4.412], [2.82, 9.235, 7.886], [4.109, 6.793, 1.612], [7.867, 6.058, 6.116], [4.65, 8.825, 10.436], [7.325, 1.856, 8.609], [1.606, 10.439, 3.128], [9.077, 7.063, 8.44], [9.537, 6.989, 0.789], [2.825, 5.535, 3.922], [4.633, 1.761, 7.12], [6.897, 10.032, 9.123], [4.532, 2.469, 1.555], [4.822, 1.114, 9.449], [0.871, 8.383, 4.544], [9.74, 1.639, 9.028], [3.842, 3.458, 5.206], [8.771, 7.322, 4.078], [1.586, 7.902, 2.111], [7.083, 7.256, 10.341], [1.689, 5.467, 1.302], [9.27, 1.532, 2.779], [8.483, 0.301, 0.624]], "Sc": [[1.773, 4.781, 5.618], [2.454, 9.693, 9.764], [2.024, 9.437, 6.076], [3.501, 7.315, 7.769], [6.54, 9.194, 0.307], [6.94, 6.575, 7.957], [0.793, 6.968, 0.182], [7.347, 5.784, 4.071]], "Si": [[4.104, 1.889, 5.564], [6.237, 10.491, 4.902], [0.897, 9.003, 3.076], [7.982, 7.026, 1.125], [5.681, 3.556, 1.69], [4.093, 7.323, 0.102], [10.03, 8.411, 8.288], [9.386, 0.032, 6.412]]}}, "structure_relaxed_by_dft": {"cubic_cell_side_angstrom": 10.542, "positions_angstrom": {"Al": [[0.76, 1.743, 9.703], [4.418, 4.827, 4.235], [9.156, 4.891, 5.896], [9.895, 0.356, 1.651], [6.021, 0.72, 8.048], [9.572, 5.334, 8.892], [8.311, 8.968, 3.579], [8.688, 2.587, 7.875], [9.81, 3.065, 3.56], [5.131, 4.644, 9.322], [2.608, 6.431, 2.428], [8.412, 4.2, 1.158], [5.031, 7.72, 5.456], [3.582, 2.007, 8.547], [4.7, 0.983, 0.656], [8.329, 0.498, 9.359], [10.024, 7.574, 5.36], [1.947, 4.39, 8.577], [1.153, 1.938, 6.027], [2.077, 1.051, 1.922], [7.489, 1.115, 2.136], [1.091, 3.846, 1.266]], "O": [[0.709, 0.764, 0.668], [3.324, 7.984, 5.684], [5.113, 1.114, 4.548], [5.421, 7.578, 7.165], [1.786, 2.674, 2.311], [0.305, 8.181, 6.912], [0.436, 0.336, 6.28], [3.626, 3.712, 9.002], [2.58, 5.569, 7.272], [5.602, 4.293, 3.1], [5.756, 4.436, 0.366], [0.509, 3.072, 4.839], [8.99, 9.403, 5.338], [5.428, 6.168, 4.746], [6.081, 0.304, 1.418], [7.696, 5.632, 1.969], [2.677, 1.094, 5.591], [0.389, 8.787, 9.568], [4.56, 6.322, 9.418], [7.396, 0.102, 3.695], [7.509, 8.328, 2.035], [3.179, 0.211, 0.892], [2.128, 1.066, 8.874], [0.059, 5.845, 5.568], [8.717, 4.416, 10.044], [6.351, 4.794, 8.124], [1.566, 3.196, 7.219], [9.9, 9.394, 2.592], [9.969, 3.912, 1.972], [6.54, 0.07, 6.454], [5.867, 8.933, 4.554], [8.837, 1.566, 6.415], [9.321, 4.179, 7.495], [1.214, 3.366, 10.09], [7.237, 2.866, 1.714], [2.598, 7.601, 10.004], [0.726, 5.639, 9.138], [9.165, 9.838, 7.948], [8.591, 4.109, 4.407], [2.825, 9.237, 7.873], [4.111, 6.785, 1.603], [7.884, 6.079, 6.109], [4.647, 8.816, 10.408], [7.301, 1.845, 8.607], [1.621, 10.432, 3.139], [9.072, 7.058, 8.447], [9.532, 6.979, 0.783], [2.826, 5.543, 3.926], [4.631, 1.759, 7.113], [6.89, 10.01, 9.11], [4.524, 2.46, 1.531], [4.798, 1.075, 9.433], [0.858, 8.374, 4.541], [9.723, 1.641, 9.02], [3.84, 3.462, 5.205], [8.775, 7.313, 4.06], [1.59, 7.9, 2.103], [7.071, 7.244, 10.335], [1.698, 5.463, 1.303], [9.254, 1.536, 2.782], [8.473, 0.301, 0.624]], "Sc": [[1.775, 4.782, 5.621], [2.472, 9.683, 9.748], [2.013, 9.429, 6.07], [3.488, 7.311, 7.762], [6.534, 9.181, 0.305], [6.939, 6.582, 7.939], [0.802, 6.965, 0.186], [7.342, 5.794, 4.073]], "Si": [[4.1, 1.893, 5.557], [6.222, 10.478, 4.885], [0.904, 8.999, 3.076], [7.978, 7.016, 1.127], [5.671, 3.552, 1.672], [4.098, 7.308, 0.09], [10.025, 8.405, 8.286], [9.363, 0.037, 6.408]]}}, "run_times": ["melt and quench on the learned potential PET-MAD-S 1.6, 6 runs (99 to 104 atoms): 4,515 to 9,089 s each on 4 vCPUs (AMD EPYC).", "r²SCAN+rVV10 relaxation in VASP, 6 runs (99 to 104 atoms): 271 to 1,099 s each on 16 vCPUs (AMD EPYC, Intel Xeon).", "r²SCAN response to a field in VASP, 4 runs (99 to 104 atoms): 768 to 1,980 s each on 16 vCPUs (AMD EPYC, Intel Xeon).", "r²SCAN+rVV10 force constants in VASP, 4 runs (99 to 104 atoms): 465 to 578 s each on 16 vCPUs (AMD EPYC, Intel Xeon).", "r²SCAN+rVV10 elastic constants in VASP, 6 runs (99 to 104 atoms): 606 to 1,237 s each on 16 vCPUs (AMD EPYC, Intel Xeon).", "HSE06 levels in VASP, 4 runs (99 to 104 atoms): 117 to 178 s each on 16 vCPUs (AMD EPYC, Intel Xeon).", "r²SCAN optical spectrum in VASP, 4 runs (99 to 104 atoms): 389 to 767 s each on 16 vCPUs (AMD EPYC, Intel Xeon)."]}